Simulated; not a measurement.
{"formula": "BaAg3Sn", "space_group": "Imma", "property": "plasma frequency and Fermi velocity", "method": {"name": "r²SCAN", "program": "The DFT code and BoltzTraP2 26.3.1", "known_error": "In our tests on 28 metals, its plasma frequencies missed the measured ones by 13% in the median and were mostly too high, most of all in the magnets Fe and FeSn, at 1.7 and 2.6 times the measured."}, "notes": ["BoltzTraP2 interpolated the bands from 356 irreducible k-points. The sums over the Fermi surface are at 300 K, without spin–orbit coupling. The plasma frequency is Drude's, unscreened. All electrons are taken to have one mean free path λ, which isn't calculated. Correlations that make electrons heavier are left out."], "caution": "The crystal's structure or ground state is in some doubt; see the notes after the results.", "structure": {"cell": {"a": 5.737, "b": 10.159, "c": 9.376}, "sites": [["Ba", "4e", 0, 0.25, 0.4522], ["Ag", "4e", 0, 0.25, 0.8397], ["Ag", "8g", 0.25, 0.5228, 0.25], ["Sn", "4a", 0, 0, 0]], "relaxed_in": "r²SCAN", "starting_structure": "a calculated one from the Alexandria database"}, "values": {"plasma_frequency_eV": 3.77, "rms_fermi_velocity_1e5_m_per_s": 6.54, "resistivity_times_mean_free_path_1e-16_ohm_m2": 23.9, "lowest_plasma_frequency_eV": 3.25, "highest_plasma_frequency_eV": 4.62, "resistivity_times_mean_free_path_along_best_axis_1e-16_ohm_m2": 16.7, "resistivity_times_mean_free_path_along_worst_axis_1e-16_ohm_m2": 30.7}, "ground_state": {"method": "r²SCAN", "program": "dft", "energy_above_hull_meV_per_atom": 99, "magnetic_order": "none"}, "notes_on_the_results": {"notes": ["The plasma frequency is 4.62 eV along c, 3.26 along b and 3.25 along a, with a root mean square of 3.77. On their own k-mesh, these sums have 0.35 states per eV and atom at the Fermi level.", "The resistivity times λ is 16.7 × 10⁻¹⁶ Ω m² along c, 30.3 along b and 30.7 along a, with a harmonic mean of 23.9.", "The remaining notes are on the crystal's structure and ground state.", "Another structure of this formula, one from Alexandria in space group I4mm, lies 38 meV per atom below the crystal."]}, "run_times": {"this_property": ["r²SCAN single point with band energies, 5 runs (10 atoms, 192 k-points): from 15 s (bands at 54 k-points) to 51 s (bands at 320 k-points) on 16 vCPUs (Intel Xeon), summing to 2.8 min.", "BoltzTraP2, band interpolation and Boltzmann transport, 3 runs (10 atoms, 5 bands): from 3 s (54 irreducible k-points) to 4 s (356 irreducible k-points) on 4 vCPUs (AMD EPYC), summing to 11 s.", "Together these used 46 vCPU-minutes."]}}